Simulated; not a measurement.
{"step": "HCHO* → CH2* + O*", "face": "hexagonal MoSi₂(10-11)", "about": "Part of a network of reactions for the thermal atomic layer deposition of MoSi2 on itself. The slab was cut from the crystal at rev-vdW-DF2's lattice (a = 4.612, c = 6.600 Å), and is 6.8 Å thick, with its lowest 45% of atoms held and Si outermost. In rev-vdW-DF2 it had the lowest surface energy, by only 0.7%, of 24 endings of 6 low-index faces that aren't polar, each in its smallest cell, at chemical potentials midway between those of the film's equilibria with its two neighbouring solids. In rev-vdW-DF2's tests of this slab with Cl, CO and an adatom, a finer k-mesh than the energies' moved an energy of adsorption by up to 0.02 eV (1.5%), a wider cell (where the site was the same) by 0.02 eV (1.3%), and more held layers by 0.03 eV (2.0%), where the percentages are of those energies' mean size. The solid MoSi2 of a cycle's reactions is the usual form, against which this one's static energy is +0.028 eV an atom in rev-vdW-DF2. The film is taken to be this form of the crystal, though it may grow in another, or be amorphous.", "method": "Plane-wave PAW DFT in our DFT code. rev-vdW-DF2 made the structures and vibrations, from starts that learned potentials proposed, and r²SCAN+rVV10, optB88-vdW and RPBE are single points on those structures. optB88-vdW is close kin to rev-vdW-DF2, so their agreement shows little, and RPBE has no dispersion, so it binds large fragments too weakly. A star marks what is adsorbed. Each fragment is alone in its cell on a clean face, where a film that grows is crowded and rough. Energies are electronic, with no zero-point energy unless they say so. The slab is Mo18Si42, with its lowest 27 atoms held, in a cell of 1.07 nm² by 22.5 Å, with a dipole correction. Its k-mesh is 2×2 shifted for structures and 3×3 for energies, which are extrapolated from a Gaussian smearing of 0.2 eV. Each energy had a search for lower electronic states. rev-vdW-DF2's also tested for a magnet, and the other methods have spin only where it found one. Wavenumbers are with the slab held still, so by the reduced mass the stretch of a bond to one of its atoms is too low, by up to about half where that atom is much the lighter. Reactants and products are each at their lowest found, and apart, from runs that aren't among those timed here. Free molecules and solids were relaxed in rev-vdW-DF2 too, in cells and meshes of their own, and each method has one cutoff for them and the slab. Atoms count as bonded within 1.22 times the sum of their covalent radii plus 0.1 Å, and hollows of different stacking aren't told apart.", "search": "The learned potential PET-MAD began 18 scans and 40 guesses with the bonds half made, and refined the lowest, which it also tried at 24 other places. Another learned potential climbed from 32 copies of the lowest tops. DFT tried 4 of the lowest paths, and a lower one may exist. Moves between sites and conformers are taken to be faster than the step. One calculator jumped between all these structures, which is the likely cause of any warning on its trajectory's energy.", "known_errors": ["Against 15 barriers of small molecules on Ru, Rh, Ir and NiAl, derived from measurements (three are those of functionals that match molecular beams, one of them RPBE), the mean absolute error was 0.41 eV (46% of the mean size) in rev-vdW-DF2, 0.50 (55%) in r²SCAN+rVV10, 0.35 (39%) in optB88-vdW and 0.16 (18%) in RPBE. On average rev-vdW-DF2 put the 7 from the gas 0.56 eV (77%) too low, the 5 splittings on the surface 0.29 eV (31%) too low and the 3 recombinations 0.28 eV (22%) too high. In rev-vdW-DF2, 29 differences between them of over 0.2 eV (0.87 on average) were 58% off, and 86% had the right sign. So rev-vdW-DF2 missed our pass mark (0.2 eV and 25%, with differences under 50% off and 85% right in sign). RPBE met it. Trends between faces are barely tested. No measured case had a halogen, a precursor or a large ligand, or was on Mo or a silicide.", "A random 162 steps were searched again on PET-MAD alone, about three times as hard and from another seed. In rev-vdW-DF2 its top was over 0.1 eV lower (about 14% of a typical barrier) in 24, and that much higher in 11. Only 10 of the lower ones were converged saddles that lead to the products, and those were at most 0.5 eV lower.", "As a test of the program alone, VASP made r²SCAN+rVV10 single points on the same structures for 1099 steps of smaller fragments without spin. Its barriers differed from our DFT code's by a mean 0.004 eV (0.6% of their mean size), and by at most 0.03."], "outcome": "The top is a saddle that was converged on DFT's forces, with a negative curvature along its mode. DFT relaxations from its two sides gave the structures before and after it. Those could stop at 0.05 eV/Å, so either may be a shelf and no true minimum.", "top_above_the_reactants_eV": {"rev-vdW-DF2": 0.98, "r²SCAN+rVV10": 1.14, "optB88-vdW": 0.89, "RPBE": 1.2, "range": "0.31 eV, 29% of their mean size (0.25 eV without RPBE)"}, "top_above_the_free_molecule_eV": {"rev-vdW-DF2": -0.93, "r²SCAN+rVV10": -1.07, "optB88-vdW": -1.01, "RPBE": -0.15, "range": "0.92 eV, 116% of their mean size (0.14 eV without RPBE)", "signs": "agree"}, "reaction_energy_eV": {"rev-vdW-DF2": -1.06, "r²SCAN+rVV10": -1.15, "optB88-vdW": -1.09, "RPBE": -1.03, "range": "0.12 eV, 11% of their mean size (0.09 eV without RPBE)", "signs": "agree"}, "rates": {"about": "By transition-state theory, at kT/h over the highest in free energy of the top and the two sides, with no tunnelling, diffusion or count of equivalent paths. Where two fragments meet, a constant is per site, and is to be multiplied by both coverages. The adsorbate's atoms vibrate harmonically on a rigid slab, with imaginary modes and those under 50 cm⁻¹ raised to that, which understates the entropy of what is loosely bound.", "°C": [200, 300, 400], "forward": {"rev-vdW-DF2_zero_point_change_to_the_top_eV": -0.09, "rev-vdW-DF2_prefactor_over_the_top_at_300_°C_per_s": "5.4e+12", "log10_rate_constant_per_s": {"rev-vdW-DF2": [3.2, 5.0, 6.2], "r²SCAN+rVV10": [1.5, 3.6, 5.0], "optB88-vdW": [4.2, 5.7, 6.8], "RPBE": [0.9, 3.0, 4.5], "range": [3.3, 2.7, 2.3], "range_without_RPBE": [2.7, 2.1, 1.8]}}, "backward": {"rev-vdW-DF2_zero_point_change_to_the_top_eV": -0.05, "rev-vdW-DF2_prefactor_over_the_top_at_300_°C_per_s": "1.2e+13", "log10_rate_constant_per_s": {"rev-vdW-DF2": [-8.2, -4.4, -1.8], "r²SCAN+rVV10": [-10.8, -6.6, -3.6], "optB88-vdW": [-7.6, -3.9, -1.3], "RPBE": [-10.1, -6.0, -3.1], "range": [3.2, 2.7, 2.3], "range_without_RPBE": [3.2, 2.7, 2.3]}}, "from_the_gas": {"about": "Of an ideal gas that is trapped at every collision, and then either leaves or takes this step, on 15 sites a nm².", "collisions_per_site_and_s_at_10_Pa": [15000.0, 13000.0, 12000.0], "log10_chance_per_collision": {"rev-vdW-DF2": [0.0, 0.0, 0.0], "r²SCAN+rVV10": [0.0, 0.0, 0.0], "optB88-vdW": [0.0, 0.0, 0.0], "RPBE": [-3.0, -3.1, -3.2], "range": [3.0, 3.1, 3.2], "range_without_RPBE": [0.0, 0.0, 0.0]}}}, "in_rev-vdW-DF2": {"apart": {"HCHO*": "C to 1 Si; O to 1 Si", "CH2*": "C to 2 Si", "O*": "O to 2 Si"}, "along_the_path": {"before": {"eV_against_the_top_on_the_structures_mesh": -0.85, "parting_C1–O4_Å": 1.47, "bonded": "C to 1 Si; O to 1 Mo and 1 Si"}, "top": {"eV_against_the_top_on_the_structures_mesh": 0.0, "parting_C1–O4_Å": 2.15, "bonded": "C to 1 Si; O to 1 Mo and 1 Si"}, "after": {"eV_against_the_top_on_the_structures_mesh": -1.61, "parting_C1–O4_Å": 2.92, "bonded": "C to 1 Mo and 1 Si; O to 1 Mo and 1 Si"}}, "at_the_top": {"bonds_to_the_slab_Å": {"C1–Si(s)": [1.87], "O4–Si(s)": [1.68], "O4–Mo(s)": [2.2]}, "own_bonds_Å": {"C1–H2": 1.09, "C1–H3": 1.09}, "bader_charge_e": -1.77, "bader_charges_e": {"C1": -0.64, "H2": 0.07, "H3": 0.07, "O4": -1.27}, "work_function_eV": {"clean": 5.07, "with_it": 4.86}, "d_band_centre_of_the_bonded_atoms_when_clean_eV": -0.1, "largest_move_of_a_slab_atom_Å": 0.41, "wavenumbers_cm-1": "397i 189 229 294 523 558 610 703 869 1332 3001 3103", "structure_Å": "C1 0.00 0.00 1.11; H2 -0.73 0.10 1.92; H3 1.04 0.17 1.41; O4 -0.56 2.00 0.54; Si(s) -0.47 -0.88 -0.47; Mo(s) 0.31 3.13 -1.14; Si(s) -2.13 1.68 0.05"}}, "notes": ["No barrier was sought between the gas and its adsorbed state."], "run_times": ["a search for a fragment's poses with the learned potential PET-MAD (64 atoms): 243 s on 16 vCPUs (Intel Xeon).", "a search for a step's saddles with the learned potential PET-MAD (64 atoms): 733 s on 16 vCPUs (AMD EPYC).", "rev-vdW-DF2 search for a saddle and its ends in our DFT code, with the learned potential PET-MAD choosing the steps, 2 runs (64 atoms): 260 to 502 s each on 16 vCPUs (AMD EPYC).", "rev-vdW-DF2 relaxation of a slab in our DFT code (60 atoms): 35 s on 16 vCPUs (Intel Xeon).", "rev-vdW-DF2 single point on a slab in our DFT code, with a search for lower electronic states, 3 runs (60 to 64 atoms): 17 to 202 s each on 16 vCPUs (AMD EPYC).", "r²SCAN+rVV10 single point on a slab in our DFT code, with a search for lower electronic states, 2 runs (60 to 64 atoms): 61 to 156 s each on 16 vCPUs (AMD EPYC, Intel Xeon).", "optB88-vdW single point on a slab in our DFT code, with a search for lower electronic states, 2 runs (60 to 64 atoms): 94 to 101 s each on 16 vCPUs (AMD EPYC, Intel Xeon).", "RPBE single point on a slab in our DFT code, with a search for lower electronic states, 2 runs (60 to 64 atoms): 34 to 56 s each on 16 vCPUs (Intel Xeon).", "searches for saddles and their ends with a learned potential, and not DFT (64 atoms): 18 s on one shared H100.", "rev-vdW-DF2 force constants of an adsorbate by finite differences in our DFT code (64 atoms): 278 s on 16 vCPUs (Intel Xeon)."]}